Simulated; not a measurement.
{"material": "amorphous SiO₂/largely crystalline HfO₂ with an oxide layer of 50% Tl and 50% Y", "family": "dipole layers between amorphous silica and largely crystalline hafnia", "design": {"dopant": "Y", "codopant": "Tl", "share": 50}, "added_cations_1e14_per_cm2": {"Tl": 3.63, "Y": 3.63}, "method": "Learned potentials made this structure. NEP89 quenched the two films, and PET-MAD relaxed them, and then, with every mass set to 25 u, melted the middle of the stack at 5000 K, held it at 3200 K for 4.5 ps, cooled it to 1400 K in 9 ps and then to 100 K, and relaxed it. r²SCAN at 500 eV (PAW, Γ point, dipole correction) then relaxed it for up to 12 steps, towards 0.12 eV/Å. Atoms tagged 0 stayed where the potentials put them, and those tagged 2 moved as one body. The undoped stacks' and crystalline oxides' values were calculated beforehand in the DFT code, with the same PAW files. A threshold shift is the vacuum step of a blank, which is the same stack with a layer of HfO₂, less this stack's.", "check_against_measurements": "This method missed its check: for six elements, differences between mean shifts were 0.32 V off, where 0.25 was allowed and predicting no change gives 0.44. That supports a large change's direction, and not its size. The other quantities are unchecked. No measured shift was compared for Tl. Measured with Y alone, in other stacks: −0.14 V for 0.1 nm of its oxide, and −0.22 V for 0.7 nm (Zheng et al., IEEE Transactions on Electron Devices, 2022).", "limits": "There is no silicon channel, gate metal or fixed charge, and the layer was put at the interface by hand. The potentials have no explicit long-range electrostatics. PET-MAD's energies favour large dipoles more than r²SCAN's do, so it probably exaggerates differences between layers. The slab's free faces can set its gap. The melt's height is fixed by an assumed volume for each oxide, which the added thickness mostly repeats.", "note": "This is one small glass. Its step scatters from glass to glass by 0.6 to 1.2 V, depending on the layer, so only the mean of many is a prediction. A state's shares are as the DFT code divides it among the atoms, and another division would give other shares.", "zero_of_the_shifts": "The blank only adds HfO₂ to HfO₂, which should shift nothing, yet its vacuum step lies 0.26 ± 0.05 V from that of the stack with no layer, for an unknown cause. So the zero of these shifts is unsure by about that much, and those from the blank were mostly more negative than the measured ones.", "threshold_shift_of_all_cells_V": {"mean": -0.823, "standard_error": 0.08, "cells": 124, "mean_from_the_stack_with_no_layer": -0.56}, "r2SCAN": {"vacuum_step_hafnia_less_silica_eV": -0.4, "slab_gap_eV": 3.916, "highest_filled_state_shares": {"Si": 0.0, "O": 0.95, "Hf": 0.05, "Tl": 0.0, "Y": 0.0}, "lowest_empty_state_shares": {"Si": 0.02, "O": 0.39, "Hf": 0.18, "Tl": 0.4, "Y": 0.02}, "threshold_shift_V": -1.622, "largest_force_left_eV_per_angstrom": 1.069, "dopants": {"Tl": {"effective_coordination_number": 4.52, "oxygen_bond_angstrom": 2.687, "share_of_its_oxygens_on_Si": 0.56, "share_of_its_oxygens_on_Hf": 0.5}, "Y": {"effective_coordination_number": 5.71, "oxygen_bond_angstrom": 2.294, "share_of_its_oxygens_on_Si": 0.57, "share_of_its_oxygens_on_Hf": 0.67}}, "Si_O_Si_bridges": 41, "oxygens_on_one_Si": 14, "O_O_bonds": 0}, "structure_from_the_learned_potentials": {"cell_angstrom": [10.5, 10.5, 29.0], "elements": "Si O Si O Si O Si Si O O O Si O Si O O O Si O O O O Si O Si O O O O Si O O O O O O Si Si Si Si Si O O O O O Si O O O O O O O O O Si O O O Si Si O O O Si O Si O O Si Si O O Hf Hf O O Hf O Hf O O O O Hf Hf O Hf O Hf O O Hf O O O O O Hf O Hf O O O O Hf O O O O Hf O O Hf O O Hf Hf O O Hf O Hf Hf O Hf O O O Hf O O O Hf O O O O O O Hf Hf O O O O Tl O Y Y O O Y O Tl O Tl Y Tl", "tags": "0101000011111101111111011001100100101110100001111000001000010100110100101212211221211221122211122111212111112212111122111222121212212212221212221111111111111111", "positions_angstrom": [[3.743, 9.258, 7.222], [5.128, 4.544, 10.282], [0.996, 9.025, 6.381], [5.285, 2.041, 10.877], [5.669, 6.847, 7.388], [3.729, 0.395, 7.436], [1.188, 6.043, 6.061], [9.689, 3.949, 5.83], [10.093, 9.305, 11.964], [0.711, 7.84, 14.587], [6.198, 10.129, 14.768], [8.732, 1.485, 9.31], [2.514, 5.778, 10.991], [1.76, 4.423, 10.787], [6.398, 7.084, 8.813], [0.773, 7.754, 10.178], [5.394, 5.825, 12.703], [4.132, 6.757, 16.681], [0.384, 4.524, 9.822], [9.657, 0.778, 10.469], [3.512, 3.292, 13.661], [2.312, 0.049, 14.881], [3.985, 4.706, 6.183], [7.282, 1.02, 12.268], [1.963, 3.658, 13.708], [5.349, 4.508, 5.257], [6.988, 3.467, 7.091], [8.03, 2.634, 10.297], [1.102, 2.457, 14.481], [10.188, 5.199, 8.496], [9.614, 4.097, 7.457], [10.314, 0.24, 15.163], [8.946, 6.193, 8.78], [3.477, 3.138, 6.421], [1.231, 3.804, 12.239], [4.702, 2.614, 8.503], [6.064, 5.05, 11.497], [9.964, 7.893, 11.151], [4.402, 3.118, 9.99], [4.295, 1.884, 7.118], [6.837, 2.254, 11.389], [2.595, 9.152, 6.073], [4.532, 5.652, 7.433], [8.241, 4.316, 5.124], [0.747, 9.041, 7.991], [2.801, 3.234, 10.225], [9.82, 7.293, 13.965], [8.52, 8.014, 10.4], [9.555, 5.958, 14.905], [8.18, 1.117, 6.086], [0.695, 7.567, 5.714], [9.844, 1.242, 8.096], [0.072, 10.287, 5.892], [0.232, 5.026, 5.244], [1.602, 10.129, 10.309], [2.716, 5.594, 5.658], [6.854, 4.629, 5.939], [5.634, 1.477, 6.306], [7.288, 1.22, 8.497], [6.655, 3.667, 12.275], [9.772, 1.103, 6.444], [0.363, 0.084, 11.278], [5.046, 8.304, 6.886], [3.22, 8.6, 8.615], [7.358, 5.768, 10.863], [7.742, 6.773, 9.669], [6.85, 6.189, 6.449], [1.676, 8.83, 9.285], [0.929, 5.877, 7.672], [10.278, 2.436, 5.646], [1.061, 0.841, 14.262], [7.044, 1.832, 7.001], [6.328, 9.162, 19.539], [3.072, 3.097, 21.863], [4.36, 10.023, 19.306], [1.823, 6.589, 23.449], [5.926, 4.843, 23.873], [10.166, 7.645, 17.014], [0.887, 10.446, 19.774], [0.676, 4.84, 23.876], [1.824, 3.091, 23.449], [9.845, 8.671, 20.132], [8.321, 3.09, 21.863], [2.447, 9.787, 18.652], [10.37, 2.67, 17.601], [9.735, 8.339, 22.345], [7.073, 3.091, 23.45], [5.596, 7.568, 16.989], [0.222, 3.227, 19.429], [0.679, 8.34, 23.869], [4.486, 8.343, 22.345], [5.6, 10.093, 22.06], [7.556, 2.227, 17.695], [0.86, 6.146, 16.017], [0.157, 5.264, 17.629], [0.678, 1.342, 23.872], [8.32, 6.594, 21.863], [4.666, 3.288, 18.199], [5.54, 2.589, 15.814], [2.87, 6.271, 19.839], [3.119, 4.845, 23.821], [5.943, 7.079, 19.014], [0.349, 6.588, 22.06], [4.361, 4.866, 20.34], [2.635, 7.418, 16.458], [10.406, 10.344, 18.024], [8.228, 9.535, 19.248], [8.031, 7.583, 18.549], [0.351, 3.092, 22.059], [3.07, 10.09, 21.861], [9.85, 1.317, 20.171], [9.736, 4.839, 22.346], [9.793, 4.914, 20.135], [7.89, 10.208, 17.387], [9.249, 1.254, 16.885], [1.309, 7.261, 19.296], [8.37, 1.345, 23.821], [1.822, 10.09, 23.446], [6.304, 0.802, 16.335], [1.796, 1.802, 19.641], [4.252, 7.991, 20.09], [9.736, 1.342, 22.345], [5.928, 1.341, 23.875], [7.072, 6.592, 23.448], [3.523, 3.082, 19.765], [3.12, 8.341, 23.82], [9.994, 6.641, 18.969], [3.12, 1.343, 23.814], [6.778, 5.346, 18.677], [8.367, 4.842, 23.818], [4.486, 4.843, 22.346], [4.443, 1.275, 20.227], [8.371, 8.342, 23.821], [8.32, 10.093, 21.864], [6.423, 3.818, 17.442], [5.6, 3.092, 22.061], [3.071, 6.592, 21.863], [5.929, 8.344, 23.872], [4.865, 0.121, 17.539], [0.347, 10.09, 22.059], [8.096, 1.467, 15.258], [4.488, 1.341, 22.344], [7.074, 10.092, 23.45], [5.599, 6.594, 22.058], [8.492, 8.168, 14.314], [1.63, 4.935, 14.64], [0.88, 0.807, 12.62], [9.232, 3.802, 13.417], [7.008, 4.998, 15.872], [5.359, 4.281, 14.354], [8.136, 10.35, 13.836], [1.95, 4.396, 19.502], [9.933, 6.829, 12.384], [7.859, 6.979, 16.221], [4.303, 5.626, 15.6], [3.226, 7.184, 12.622], [4.082, 6.208, 18.226], [4.32, 0.158, 13.128], [1.259, 9.242, 16.529], [3.008, 2.206, 16.578]]}, "structure_after_r2SCAN": {"cell_angstrom": [10.5, 10.5, 29.0], "elements": "Si O Si O Si O Si Si O O O Si O Si O O O Si O O O O Si O Si O O O O Si O O O O O O Si Si Si Si Si O O O O O Si O O O O O O O O O Si O O O Si Si O O O Si O Si O O Si Si O O Hf Hf O O Hf O Hf O O O O Hf Hf O Hf O Hf O O Hf O O O O O Hf O Hf O O O O Hf O O O O Hf O O Hf O O Hf Hf O O Hf O Hf Hf O Hf O O O Hf O O O Hf O O O O O O Hf Hf O O O O Tl O Y Y O O Y O Tl O Tl Y Tl", "tags": "0101000011111101111111011001100100101110100001111000001000010100110100101212211221211221122211122111212111112212111122111222121212212212221212221111111111111111", "positions_angstrom": [[3.743, 9.258, 7.222], [5.171, 4.573, 10.195], [0.996, 9.025, 6.381], [5.304, 2.088, 10.877], [5.669, 6.847, 7.388], [3.729, 0.395, 7.436], [1.188, 6.043, 6.061], [9.689, 3.949, 5.83], [10.104, 9.41, 11.894], [0.897, 7.891, 14.486], [6.41, 10.242, 14.77], [8.736, 1.535, 9.305], [2.555, 5.84, 10.806], [1.784, 4.479, 10.737], [6.398, 7.084, 8.813], [0.788, 7.804, 10.179], [5.316, 5.895, 12.579], [4.352, 6.932, 16.6], [0.388, 4.522, 9.804], [9.719, 0.933, 10.475], [3.573, 3.301, 13.495], [2.457, 0.165, 14.824], [3.985, 4.706, 6.183], [7.33, 1.097, 12.23], [2.042, 3.725, 13.634], [5.349, 4.508, 5.257], [6.988, 3.467, 7.091], [8.025, 2.71, 10.234], [1.183, 2.532, 14.401], [10.188, 5.199, 8.496], [9.614, 4.097, 7.457], [10.445, 0.298, 15.063], [8.946, 6.193, 8.78], [3.477, 3.138, 6.421], [1.267, 3.955, 12.21], [4.702, 2.614, 8.503], [6.062, 5.115, 11.423], [9.969, 7.976, 11.12], [4.416, 3.147, 9.981], [4.295, 1.884, 7.118], [6.864, 2.326, 11.357], [2.595, 9.152, 6.073], [4.532, 5.652, 7.433], [8.241, 4.316, 5.124], [0.747, 9.041, 7.991], [2.816, 3.266, 10.21], [9.972, 7.37, 13.921], [8.537, 8.083, 10.344], [9.758, 6.046, 14.876], [8.18, 1.117, 6.086], [0.695, 7.567, 5.714], [9.844, 1.242, 8.096], [0.072, 10.287, 5.892], [0.232, 5.026, 5.244], [1.625, 10.186, 10.239], [2.716, 5.594, 5.658], [6.854, 4.629, 5.939], [5.634, 1.477, 6.306], [7.288, 1.22, 8.497], [6.668, 3.752, 12.215], [9.772, 1.103, 6.444], [0.417, 0.174, 11.227], [5.046, 8.304, 6.886], [3.22, 8.6, 8.615], [7.372, 5.861, 10.874], [7.761, 6.818, 9.655], [6.85, 6.189, 6.449], [1.685, 8.852, 9.274], [0.929, 5.877, 7.672], [10.278, 2.436, 5.646], [1.188, 0.92, 14.19], [7.044, 1.832, 7.001], [6.507, 9.542, 19.424], [3.196, 3.337, 21.729], [4.515, 10.3, 19.197], [1.947, 6.829, 23.315], [6.05, 5.084, 23.739], [10.337, 7.733, 16.925], [1.038, 10.757, 19.634], [0.801, 5.08, 23.742], [1.948, 3.332, 23.315], [10.051, 8.904, 20.05], [8.445, 3.331, 21.73], [2.62, 10.063, 18.521], [10.682, 2.854, 17.301], [9.859, 8.579, 22.211], [7.197, 3.332, 23.316], [5.743, 7.89, 16.766], [0.434, 3.79, 19.003], [0.803, 8.58, 23.736], [4.61, 8.584, 22.211], [5.724, 10.333, 21.926], [7.872, 2.717, 17.483], [1.078, 6.25, 15.947], [0.315, 5.394, 17.605], [0.802, 1.582, 23.738], [8.444, 6.835, 21.729], [4.89, 3.527, 18.115], [5.692, 2.742, 15.704], [3.09, 6.587, 19.704], [3.244, 5.085, 23.687], [6.236, 7.536, 18.802], [0.473, 6.828, 21.926], [4.486, 5.092, 20.225], [2.829, 7.508, 16.306], [10.625, 10.506, 17.849], [8.455, 10.066, 19.436], [8.238, 8.033, 18.548], [0.475, 3.332, 21.925], [3.194, 10.331, 21.728], [9.683, 1.188, 19.962], [9.86, 5.08, 22.212], [9.925, 5.23, 20.0], [8.0, 10.691, 17.558], [9.456, 1.458, 16.8], [1.509, 7.524, 19.089], [8.494, 1.585, 23.687], [1.946, 10.33, 23.312], [6.507, 0.99, 16.272], [1.781, 2.167, 19.537], [4.472, 8.283, 19.978], [9.86, 1.582, 22.212], [6.052, 1.582, 23.741], [7.196, 6.833, 23.314], [3.661, 3.349, 19.624], [3.244, 8.582, 23.686], [10.127, 7.022, 18.889], [3.244, 1.584, 23.68], [7.106, 5.84, 18.088], [8.491, 5.083, 23.684], [4.61, 5.083, 22.212], [4.529, 1.543, 20.1], [8.495, 8.582, 23.687], [8.444, 10.333, 21.73], [6.568, 4.098, 17.177], [5.724, 3.332, 21.927], [3.195, 6.832, 21.729], [6.053, 8.585, 23.738], [4.995, 0.393, 17.422], [0.471, 10.331, 21.926], [8.275, 1.578, 15.166], [4.612, 1.582, 22.21], [7.198, 10.332, 23.316], [5.723, 6.834, 21.924], [8.669, 8.268, 14.286], [1.838, 5.005, 14.614], [1.017, 0.85, 12.551], [9.116, 3.851, 13.691], [7.224, 5.071, 15.464], [5.372, 4.346, 14.21], [8.304, 10.442, 13.771], [2.172, 4.74, 19.236], [9.971, 6.912, 12.338], [8.007, 6.991, 16.134], [4.554, 5.598, 15.736], [3.199, 7.312, 12.383], [4.373, 6.532, 18.177], [4.5, 0.197, 13.141], [1.439, 9.375, 16.47], [3.184, 2.346, 16.515]]}, "run_times": ["melt and quench of 2 cells with the learned potential PET-MAD, 64 runs (160 atoms): 2,143 to 5,660 s each on 4 vCPUs (AMD EPYC, Intel Xeon).", "r²SCAN relaxation, 124 runs (160 atoms): 97 to 1,588 s each on 16 vCPUs (AMD EPYC, Intel Xeon).", "HSE06 single point, 4 runs (160 atoms): 531 to 1,010 s each on 16 vCPUs (AMD EPYC, Intel Xeon)."]}